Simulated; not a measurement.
{"formula": "Ti2RhGa", "space_group": "F-43m", "property": "optical response and colour of a metal", "method": {"name": "r²SCAN", "program": "dft", "known_error": "In our tests on 21 metals, its reflectance near 633 nm missed the measured one by 4 percentage points in the median, but by 19 to 28 in copper, TiN and AuAl₂, and in an earlier test by 38 in VN."}, "notes": ["The spectrum is that of independent particles, without local fields or spin–orbit coupling. The free electrons' damping isn't calculated, but taken as 0.1 eV. The transitions between bands are smeared by 0.1 eV, and their lifetimes, which would smooth peaks and dips, are left out.", "A reflectance is a flat surface's at normal incidence, and the colour is that of its mirror reflection in daylight. They and ε are means over polarisations. The film is free-standing and has that mean ε, and the sunlight is AM1.5G. The sphere is far smaller than the wavelength, and a value for a range is a mean over photon energy.", "These are the figures of the magnetic order that is given, and can change much with that order. The plasma energy and colour can be far off if the moments are false.", "The lowest plasmon is taken as the first energy at which ε₁ rises through zero with an ε₂ under 2, or under 5 if that zero is sharp. The strongest peak of energy loss can lie far higher. Over 8 eV ε₁ often grazes zero, so the plasmon can be many eV wide, and another zero could have counted. Its energy hasn't been tested against measurement.", "The remaining notes are on the crystal's structure and ground state.", "r²SCAN can give a metal moments that are too large, or that the real one lacks, and can choose the wrong order."], "values": {"unscreened_plasma_energy_of_free_electrons_eV": 2.61, "lowest_plasmon_eV": 14.8, "interband_onset_eV": null, "reflectance_percent": {"450 nm": 56, "550 nm": 58, "633 nm": 56, "650 nm": 55}, "permittivity_at_633_nm": {"ε1": 16, "ε2": 30}, "interband_ε2": {"0.5 eV": 35, "0.75 eV": 6.8, "1 eV": 1.9, "1.25 eV": 8.2, "1.5 eV": 30, "2 eV": 30, "3 eV": 18, "5 eV": 10}, "colour_CIELAB": {"L*": 81, "a*": -3, "b*": 1, "C*": 4}, "sunlight_absorbed_by_an_opaque_piece_percent": 47, "daylight_through_a_10_nm_film_percent": 13, "absorption_of_a_small_sphere_in_water_um2_per_um3": {"400 to 700 nm": 9.6, "700 to 1350 nm": 1.7}, "mean_interband_ε2_from_800_to_2500_nm": 13}, "structure": {"cell": {"a": 6.21}, "sites": [["Ti", "4a", 0, 0, 0], ["Ti", "4c", 0.25, 0.25, 0.25], ["Rh", "4b", 0.5, 0.5, 0.5], ["Ga", "4d", 0.75, 0.75, 0.75]], "relaxed_in": "r²SCAN", "starting_structure": "a calculated one from the Open Quantum Materials Database"}, "ground_state": {"method": "r²SCAN", "program": "dft", "energy_above_hull_meV_per_atom": 54, "magnetic_order": "ferromagnetic"}, "notes_on_the_results": {"notes": ["The mean ε₁ first rises through zero at 0.77 eV, but with an ε₂ of 6.8 that is too damped to count as a plasmon. The lowest zero that is sharp, or has little loss, is the plasmon at 14.80 eV.", "Up to 8 eV, the mean ε₂ of the transitions between bands has a local peak of 34 at 2.3 eV. It is already over 1 at 0.3 eV, the lowest energy that is looked at, so no onset is given. A clear window, in which it stays under 1 just above the plasmon, is looked for only where the plasmon lies under 5 eV.", "Between 0.5 and 5 eV, a small sphere of it in water absorbs with its most prominent peak at 0.76 eV, where its cross-section for each volume is 9.8 μm² per μm³ and ε is −1.0 + 7.4i. By 5 eV that cross-section has risen further, to 52. The sphere's plasmon needs ε₁ near −3.5 and a small ε₂."]}, "run_times": {"this_property": ["r²SCAN single point with independent-particle optics (4 atoms, 15×15×15 k-mesh, 63 bands, k·p interpolation between the k-points, spin-polarised): 2.5 min on 4 vCPUs (Intel Xeon)."]}}